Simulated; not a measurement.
{"formula": "Zr3Cu2Au", "space_group": "P4mm", "property": "a calculation that gave no result", "of": {"calculation": "magnetocrystalline anisotropy", "settings": {"functional": "r2SCAN", "self-consistent": false}}, "method": {"name": "magnetocrystalline anisotropy, for the crystal as relaxed in r²SCAN", "program": "dft"}, "notes": ["The remaining notes are on the crystal's structure and ground state.", "r²SCAN can give a metal moments that are too large, or that the real one lacks, and can choose the wrong order."], "caution": "The crystal's structure or ground state is in some doubt; see the notes after the results.", "structure": {"cell": {"a": 3.349, "c": 9.777}, "sites": [["Zr", "1a", 0, 0, 0], ["Zr", "1a", 0, 0, 0.3312], ["Zr", "1b", 0.5, 0.5, 0.5383], ["Cu", "1a", 0, 0, 0.6945], ["Cu", "1b", 0.5, 0.5, 0.1678], ["Au", "1b", 0.5, 0.5, 0.8356]], "relaxed_in": "r²SCAN", "starting_structure": "a calculated one from the Open Quantum Materials Database"}, "ground_state": {"method": "r²SCAN", "program": "dft", "energy_above_hull_meV_per_atom": 71, "magnetic_order": "antiferromagnetic", "kind_of_order_is_decided_in_this_method": false}, "notes_on_the_results": {"notes": ["The anisotropy is not settled, since the spins' response to spin–orbit coupling could not be solved.", "The remaining notes are on the crystal's structure and ground state.", "The magnetic order is undecided, since the lowest states are too close to rank with confidence."]}, "run_times": {"this_calculation": ["r²SCAN single point with force-theorem magnetic anisotropy, stopped by an error (12 atoms, 196 k-points, spin-polarised): 78 s on 16 vCPUs (AMD EPYC)."]}}